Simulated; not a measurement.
{"formula": "Zr5Sn3", "space_group": "P6_3/mcm", "property": "relaxed structure and ground state", "method": {"name": "r²SCAN", "program": "VASP 6.6.1", "in_general": "The crystal is relaxed with density functional theory in VASP, a plane-wave PAW code, using r²SCAN, a meta-GGA functional, with spin. DFT starts from a learned potential's guess (PET-MAD or PET-OMat) where that lies near the starting structure, and from the starting structure too where the guess goes far. A few collinear magnetic orders are tried wherever a moment survives, and the relaxation keeps the starting symmetry unless such an order lowers it. All this is at 0 K, for perfectly ordered crystals, without zero-point energy, spin–orbit coupling, a Hubbard U or long-range dispersion forces. VASP gives the energies, forces and stresses, and our own optimiser moves the atoms and the cell, with the stress corrected for the finite cutoff.", "caveats": ["Grey tin, the reference for Sn, really lies about 0.02 eV per atom below white tin, the metal (Mehl et al., arXiv:2010.07168), and r²SCAN makes that 0.13. So a metal's formation energy can be about 0.1 eV too high for each Sn atom, as our fit to measured intermetallics also finds, with a wide scatter. That changes its energy above competing phases only as far as elemental Sn is one of those competing phases."]}, "notes": ["Grey tin, the reference for Sn, really lies about 0.02 eV per atom below white tin, the metal (Mehl et al., arXiv:2010.07168), and r²SCAN makes that 0.13. So a metal's formation energy can be about 0.1 eV too high for each Sn atom, as our fit to measured intermetallics also finds, with a wide scatter. That changes its energy above competing phases only as far as elemental Sn is one of those competing phases."], "values": {"volume_Å3_per_atom": 22.79, "density_g_per_cm3": 7.4, "formation_energy_eV_per_atom": -0.634, "cohesive_energy_eV_per_atom": 5.39, "band_gap_eV": 0.0, "magnetic_order": "none"}, "structure": {"cell": {"a": 8.524, "c": 5.795}, "sites": [["Zr", "4d", "1/3", "2/3", 0], ["Zr", "6g", 0.2482, 0, 0.25], ["Sn", "6g", 0.6089, 0, 0.25]], "relaxed_in": "r²SCAN", "starting_structure": "a calculated one from the Materials Project", "before_relaxation": {"space_group": "P6_3/mcm", "cell": {"a": 8.524, "c": 5.798}, "sites": [["Zr", "4d", "1/3", "2/3", 0], ["Zr", "6g", 0.2493, 0, 0.25], ["Sn", "6g", 0.6092, 0, 0.25]]}}, "notes_on_the_results": {"notes": ["Relaxed Zr₅Sn₃: space group P6_3/mcm, 16 atoms in the primitive cell, 22.79 Å³ per atom, 7.40 g/cm³", "Neighbours: Zr1 has 8 Zr (2 at 2.90 and 6 at 3.57 Å) and 6 Sn at 3.00 Å. Zr2 has 5 Sn (2 at 2.92, 1 at 3.07 and 2 at 3.14 Å) and 10 Zr (4 at 3.57, 4 at 3.59 and 2 at 3.66 Å). Sn has 9 Zr at 2.92 to 3.14 Å and 2 Sn at 3.44 Å.", "Formation energy: −0.634 eV per atom, from ω-Zr (space group P6/mmm, lower in r²SCAN than its usual form) and grey Sn (space group Fd-3m).", "Cohesive energy: 5.39 eV per atom, from free atoms. The elements' own are Zr 5.68, Sn 3.22. These all leave out spin–orbit coupling, which usually lowers a free atom's energy more than a bound one's, and so would probably lower the crystal's cohesive energy by up to about 0.18 eV per atom.", "Magnetism: no moments. No lower state came from starting with parallel spins.", "Band gap (r²SCAN): none, so it is a metal. The density of states at the Fermi level, averaged over about 0.1 eV, is 0.49 per eV per atom."]}, "run_times": {"this_calculation": ["VASP, r²SCAN single point, 3 runs (16 atoms, light settings): from 12 min (96 k-points) to 25 min (96 k-points, spin-polarised) on 4 vCPUs (AMD EPYC), summing to 52 min.", "VASP, r²SCAN single point (16 atoms, 175 k-points): 7.0 min on 16 vCPUs (AMD EPYC).", "The learned potential PET-OMat, finite-difference Hessian to precondition DFT's relaxation, 2 runs (16 atoms): 13 to 15 s each on 4 vCPUs.", "VASP, r²SCAN relaxation, 2 runs (16 atoms): 12 min (80 k-points, 3 steps) and 16 min (175 k-points, 2 steps) on 16 vCPUs (AMD EPYC).", "VASP, r²SCAN single point with band energies (16 atoms, 175 k-points, bands at 64 k-points): 18 min on 16 vCPUs (Intel Xeon).", "Together these used 17 vCPU-hours."]}}